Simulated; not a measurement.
{"title": "Later ligand exchange, on amorphous SiO₂ with 4.1 OH per nm²: first HfCp(NMe₂)₃ binds at O–H and loses NMe₂ as HNMe₂; then the grafted group loses NMe₂ as HNMe₂ to another O–H; and in this step the grafted group loses NMe₂ as HNMe₂ to another O–H", "sort": "later ligand exchange", "process": "Steps of this sort occur in a precursor's half-cycle of atomic layer deposition. These molecules and this surface are one of many combinations that were calculated for comparison, and need not be a working process.", "equation": "O–H* + (O)₂Hf(C₅H₅)(NMe₂)* → (O)₃Hf(C₅H₅)* + HNMe₂", "notation": "A star marks what is bound to the surface. The atoms before a grafted atom count the surface's hydrogens that its ligands have taken, and it may be bonded to more. Cp is cyclopentadienyl and NMe₂ is dimethylamido.", "surface": "amorphous SiO₂ with 4.1 OH per nm², carrying the product of O–H* + HfCp(NMe₂)₃ → O–Hf(C₅H₅)(NMe₂)₂* + HNMe₂, and then of O–H* + O–Hf(C₅H₅)(NMe₂)₂* → (O)₂Hf(C₅H₅)(NMe₂)* + HNMe₂. Its Hf atom is bonded to two O of the face's own", "molecules": ["HfCp(NMe₂)₃, (cyclopentadienyl)tris(dimethylamido)hafnium", "HNMe₂, dimethylamine"], "series": [{"series": "on several surfaces: first HfCp(NMe₂)₃ binds at X–H and loses NMe₂ as HNMe₂; then the grafted group loses NMe₂ as HNMe₂ to another X–H; and in this step the grafted group loses NMe₂ as HNMe₂ to another X–H", "what_changes": "the surface", "here": "amorphous SiO₂ with 4.1 OH per nm²"}, {"series": "on amorphous SiO₂ with 4.1 OH per nm²: first M(C₅H₅)(NMe₂)₃ binds at O–H and loses NMe₂ as HNMe₂; then the grafted group loses NMe₂ as HNMe₂ to another O–H; and in this step the grafted group loses NMe₂ as HNMe₂ to another O–H", "what_changes": "the central atom M", "here": "Hf"}, {"series": "on amorphous SiO₂ with 4.1 OH per nm²: first a precursor of Hf binds at O–H and loses NMe₂ as HNMe₂; then the grafted group loses NMe₂ as HNMe₂ to another O–H; and in this step the grafted group loses NMe₂ as HNMe₂ to another O–H", "what_changes": "the rest of the precursor", "here": "HfCp(NMe₂)₃"}, {"series": "on amorphous SiO₂ with 4.1 OH per nm²: HfCp(NMe₂)₃ loses one NMe₂ after another, the first as it arrives from the gas", "what_changes": "the number of ligands already lost", "here": 2}], "method": {"slab": "The slab was cut from a glass that the learned potential PET-MAD-S 1.6 quenched from the melt, and that r²SCAN+rVV10 relaxed to zero stress. Its lower part is held, and the cut bonds there are capped with H or OH. That potential chose which silanols to condense, and annealed the top, and r²SCAN+rVV10 then chose among several forms. This is one patch of 1.5 nm² of one glass, whose sites differ from each other and from other patches'. It has strained small rings, and hollows about 5 Å deep. The first exchange was kept to silanols with another Si's within 3.2 Å, so that a second is in reach. For this record DFT relaxed all but the 34 held atoms of the slab's 119 (HfSi₂₉C₇H₂₁NO₆₀), in a periodic cell of 12.05 by 12.04 Å at 91° (1.45 nm²) that is 25 Å high.", "dft": "Plane-wave PAW DFT in our DFT code, with a cutoff of 540 eV (around which the plane waves fade out), the Γ point alone, Gaussian smearing of 0.01 eV and a dipole correction. Each gas is one molecule in a box, at the same cutoff. Structures were converged on r²SCAN+rVV10's own forces, to 0.03 eV/Å unless a doubt says otherwise, by our optimiser, in which a learned potential only chooses the next point. Each energy is then a single point with a search for lower electronic states, magnetic ones included. The values in HSE06-D3(BJ), rev-vdW-DF2, RPBE and ωB97M-V are such single points on r²SCAN+rVV10's structures, and not those methods' own minima or saddles. RPBE has no dispersion term, so can put a state that dispersion binds, as it does a large adsorbed molecule, far too high.", "search": "Paths were searched with the potential PET-MAD (PET-MAD-S 1.6, learned from r²SCAN without spin), with D3(BJ) added. From 4 choices of reacting atoms it relaxed 223 poses with the bonds half made, tried to climb from 32 of them to saddles, and drove the bonds from 20 other starts, and found 6 paths, repeats included. The choices were of these sorts: at an OH bonded to one Si, with that group's own hydrogen; at an OH bonded to one Si, with the proton of a neighbour, an OH bonded to one Si. A second learned potential made 153 further searches for saddles. 3 of the lowest paths were then tried in DFT. The record gives one that runs downhill from the gas if there is one, and otherwise the lowest, preferring those without side reactions. Each saddle has a negative curvature in DFT, and was followed down on both sides. A lower path, or another reaction altogether, may exist.", "zero_point_terms": "They are harmonic, from the vibrations of 13 atoms at and around the reacting bonds, with all the others held. Each is for r²SCAN+rVV10's own states, and needn't suit a method whose value is between others.", "warnings": "The optimiser's points go through the program's interface for dynamics, which can warn of a trajectory's energy whenever the search jumps to an unrelated structure. A real change of electronic state at a given structure shows against its single point, and is then listed as a doubt."}, "known_errors": ["This sort of step missed our check against measurements. Against 4 measured apparent activation energies, of silanes with silica's OH and of water with Al–CH₃, with zero-point terms added, r²SCAN+rVV10 was off by 0.27 eV on average (31% of their mean size), and too low in 2. On the same structures the error was 0.26 eV (30%) in HSE06-D3(BJ), 0.28 eV (33%) in rev-vdW-DF2, 0.48 eV (56%) in RPBE. Of 5 differences over 0.3 eV between those cases, r²SCAN+rVV10 had the right sign in 3, and was off by 0.45 eV (55%) on average. One reference was measured in supercritical CO₂, and one is our slope through two measured rates. No barrier of a metal precursor, or on a nitride, was checked. As a rough test of energies, one molecule's ligand exchanges in r²SCAN+rVV10 released this share of a whole cycle's measured heat, which includes the film's condensation: 72% for Al₂O₃.", "In 97 random steps of this kind, searched with one potential, a second search with twice the tries found a path more than 0.1 eV lower, or one with no barrier, in 16, where barriers averaged 0.9 eV. Three slower ones hadn't ended, and neither search can find a mechanism that wasn't among its routes.", "On our structures, mostly of non-metals, VASP's single points repeated 133 of r²SCAN+rVV10's barriers to 0.008 eV on average (1% of their mean size), and 159 reaction energies to 0.012 eV (1%). A finer k-mesh moved such values by under 0.01 eV on average (under 1%), and by 0.17 eV at most.", "Energies are electronic ones, extrapolated to no smearing, with no zero-point, thermal or entropy terms and no spin–orbit coupling. They hold for this slab and coverage, and the slab's size wasn't varied for this case."], "doubts": ["Some of these results are doubtful; see the notes after them."], "reacting_bonds": {"site_and_mechanism": "at an OH bonded to one Si, with that group's own hydrogen", "bonds_to_form": ["H96–N112", "Hf100–O95"], "bonds_to_break": ["O95–H96"], "bonds_free_to_break_or_stay": ["Hf100–N112"]}, "outcome": "One saddle was found on the path.", "values": [{"quantity": "barrier", "definition": "The energy of the saddle less that of the surface before the step. The path itself starts 0.04 eV above the latter, and no barrier between those two was calculated.", "eV": {"r²SCAN+rVV10": 2.36, "HSE06-D3(BJ)": 2.74, "rev-vdW-DF2": 2.46, "RPBE": 3.57, "ωB97M-V": 2.35}, "agreement": "The slab's 4 methods with dispersion span 0.39 eV, or 17% of r²SCAN+rVV10's value.", "zero_point_term_to_add_eV": {"r²SCAN+rVV10": -0.07}}, {"quantity": "reverse barrier", "definition": "The energy of the saddle less that of the path's end.", "eV": {"r²SCAN+rVV10": 3.44, "HSE06-D3(BJ)": 3.67, "rev-vdW-DF2": 3.34, "RPBE": 3.95, "ωB97M-V": 3.57}, "agreement": "The slab's 4 methods with dispersion span 0.33 eV, or 10% of r²SCAN+rVV10's value.", "zero_point_term_to_add_eV": {"r²SCAN+rVV10": -0.15}}, {"quantity": "reaction energy", "definition": "The energy of the products apart less that of the surface before the step. It's negative where the step releases energy. The surface after was relaxed from this path's end, and may not be in its lowest form.", "eV": {"r²SCAN+rVV10": 0.22, "HSE06-D3(BJ)": 0.35, "rev-vdW-DF2": 0.3, "RPBE": -0.18, "ωB97M-V": 0.15}, "agreement": "The slab's 4 methods with dispersion agree on the sign, and span 0.20 eV, or 91% of r²SCAN+rVV10's value. RPBE, without dispersion, has the opposite sign to r²SCAN+rVV10.", "zero_point_term_to_add_eV": {"r²SCAN+rVV10": -0.01}}, {"quantity": "reaction energy before anything leaves", "definition": "The energy of the path's end less that of the surface before the step.", "eV": {"r²SCAN+rVV10": -1.08, "HSE06-D3(BJ)": -0.93, "rev-vdW-DF2": -0.88, "RPBE": -0.38, "ωB97M-V": -1.22}, "agreement": "The slab's 4 methods with dispersion agree on the sign, and span 0.34 eV, or 31% of r²SCAN+rVV10's value. RPBE, without dispersion, has the same sign as r²SCAN+rVV10.", "zero_point_term_to_add_eV": {"r²SCAN+rVV10": 0.08}}, {"quantity": "desorption energy of what leaves", "definition": "The energy of the products apart less that of the path's end. It includes the surface's relaxation afterwards, and no barrier to it was searched for.", "eV": {"r²SCAN+rVV10": 1.3, "HSE06-D3(BJ)": 1.28, "rev-vdW-DF2": 1.18, "RPBE": 0.2, "ωB97M-V": 1.37}, "agreement": "The slab's 4 methods with dispersion agree on the sign, and span 0.19 eV, or 15% of r²SCAN+rVV10's value. RPBE, without dispersion, has the same sign as r²SCAN+rVV10.", "zero_point_term_to_add_eV": {"r²SCAN+rVV10": -0.1}}], "rate_constants": {"about": "log₁₀ of rates in s⁻¹ over one saddle at one site, by harmonic transition-state theory. Each takes its method's energies, and r²SCAN+rVV10's quantum vibrations of the atoms that the zero-point terms cover, with those under 50 cm⁻¹ raised to that. The spread is that of the methods with dispersion. It isn't the whole error, since tunnelling, other paths, anharmonic motion and the other atoms' entropy are left out. None is given where a barrier is too low for the theory, or from a molecule that the method binds by under 3kT. They haven't been checked against measurements, and aren't rates of growth or etching.", "tables": [{"of": "From the surface before the step over the saddle.", "rates": [{"celsius": 100, "log10_per_second": {"r²SCAN+rVV10": -19.4, "HSE06-D3(BJ)": -24.5, "rev-vdW-DF2": -20.7, "RPBE": -35.7, "ωB97M-V": -19.2}, "spread_in_decades": 5.3}, {"celsius": 200, "log10_per_second": {"r²SCAN+rVV10": -12.9, "HSE06-D3(BJ)": -16.9, "rev-vdW-DF2": -13.9, "RPBE": -25.8, "ωB97M-V": -12.8}, "spread_in_decades": 4.1}, {"celsius": 300, "log10_per_second": {"r²SCAN+rVV10": -8.7, "HSE06-D3(BJ)": -12.0, "rev-vdW-DF2": -9.5, "RPBE": -19.3, "ωB97M-V": -8.5}, "spread_in_decades": 3.5}, {"celsius": 400, "log10_per_second": {"r²SCAN+rVV10": -5.7, "HSE06-D3(BJ)": -8.5, "rev-vdW-DF2": -6.4, "RPBE": -14.7, "ωB97M-V": -5.6}, "spread_in_decades": 2.9}]}, {"of": "Backwards from the path's end over the saddle. The molecule can desorb instead, so this doesn't rank gases by how readily they react.", "rates": [{"celsius": 100, "log10_per_second": {"r²SCAN+rVV10": -32.5, "HSE06-D3(BJ)": -35.6, "rev-vdW-DF2": -31.1, "RPBE": -39.3, "ωB97M-V": -34.2}, "spread_in_decades": 4.5}, {"celsius": 200, "log10_per_second": {"r²SCAN+rVV10": -23.1, "HSE06-D3(BJ)": -25.5, "rev-vdW-DF2": -22.0, "RPBE": null, "ωB97M-V": -24.4}, "spread_in_decades": 3.5}, {"celsius": 300, "log10_per_second": {"r²SCAN+rVV10": -16.9, "HSE06-D3(BJ)": -19.0, "rev-vdW-DF2": -16.0, "RPBE": null, "ωB97M-V": -18.1}, "spread_in_decades": 3.0}, {"celsius": 400, "log10_per_second": {"r²SCAN+rVV10": -12.6, "HSE06-D3(BJ)": -14.3, "rev-vdW-DF2": -11.9, "RPBE": null, "ωB97M-V": -13.6}, "spread_in_decades": 2.4}]}]}, "notes": ["A separate search over sites and conformers found no product of this equation alone that lies more than 0.05 eV below this path's."], "states": {"about": "All of these are r²SCAN+rVV10's, unless a key names another method. An atom's number is its place in the cell, and a bonded neighbour is any atom within about 1.3 times the sum of the covalent radii, which at a saddle can be a mere contact. Energies count from the surface before the step, with any arriving gas far away. An imaginary wavenumber is from DFT's curvature along a direction that the optimiser's model gave, so its size is a lower limit. A slab's gap and edges are those of the whole thin slab at its k-points, surface states and underside included, so they aren't the material's own. Where a molecule has no bound empty level, its LUMO is a state of its box. The dipole is the whole cell's, and is positive where its positive end is on top.", "in_order": [{"state": "the surface before the step", "is": "a minimum", "energy_eV": 0.0, "lengths_Å": {"H96–N112": 4.83, "Hf100–O95": 4.09, "O95–H96": 0.97, "Hf100–N112": 2.0}, "bonded_neighbours_Å": {"O95": "H96 0.97, Si72 1.64", "H96": "O95 0.97", "Hf100": "O92 2.00, O99 2.03, N112 2.00, C101 2.46, C105 2.48, C102 2.50, C104 2.55, C103 2.55", "N112": "C113 1.45, C111 1.45, Hf100 2.00"}, "bader_charges_e": {"O95": -1.45, "H96": 0.61, "Hf100": 2.47, "N112": -1.26}, "gap_eV": {"r²SCAN+rVV10": 3.93, "HSE06-D3(BJ)": 4.77}, "band_edges_from_the_vacuum_eV": {"r²SCAN+rVV10": {"highest_filled": -5.63, "lowest_empty": -1.7}, "HSE06-D3(BJ)": {"highest_filled": -6.17, "lowest_empty": -1.4}}, "dipole_e_Å": -0.22}, {"state": "the path's start", "is": "a minimum", "energy_eV": 0.04, "lengths_Å": {"H96–N112": 5.28, "Hf100–O95": 3.42, "O95–H96": 0.97, "Hf100–N112": 2.01}}, {"state": "the saddle", "is": "a saddle", "energy_eV": 2.36, "lengths_Å": {"H96–N112": 1.58, "Hf100–O95": 2.3, "O95–H96": 1.25, "Hf100–N112": 2.15}, "angles_deg": {"O95–H96–N112": 146, "Hf100–N112–H96": 70, "H96–O95–Hf100": 69, "N112–Hf100–O95": 75}, "imaginary_wavenumber_per_cm": 1520, "bonded_neighbours_Å": {"O95": "H96 1.25, Si72 1.66, Hf100 2.30", "H96": "O95 1.25, Hf100 2.18", "Hf100": "O92 2.06, O99 2.12, O95 2.30, O97 2.71, N112 2.15, H96 2.18, C102 2.50, C101 2.50, C103 2.50, C104 2.51, C105 2.52", "N112": "C113 1.48, C111 1.48, Hf100 2.15"}, "bader_charges_e": {"O95": -1.49, "H96": 0.54, "Hf100": 2.53, "N112": -1.17}, "gap_eV": {"r²SCAN+rVV10": 4.23, "HSE06-D3(BJ)": 5.19}, "dipole_e_Å": -0.06, "other_bonds_since_the_reactants": "O97–Hf100 formed"}, {"state": "the path's end", "is": "a minimum", "energy_eV": -1.08, "lengths_Å": {"H96–N112": 1.02, "Hf100–O95": 2.07, "O95–H96": 4.01, "Hf100–N112": 2.43}, "bonded_neighbours_Å": {"O95": "Si72 1.62, Hf100 2.07", "H96": "N112 1.02", "Hf100": "O99 2.01, O92 2.03, O95 2.07, N112 2.43, C103 2.49, C104 2.49, C102 2.51, C101 2.51, C105 2.52", "N112": "H96 1.02, C113 1.48, C111 1.48, Hf100 2.43"}, "bader_charges_e": {"O95": -1.54, "H96": 0.38, "Hf100": 2.57, "N112": -1.09}, "gap_eV": {"r²SCAN+rVV10": 4.76, "HSE06-D3(BJ)": 5.64}, "dipole_e_Å": -0.12}, {"state": "the surface after the step", "is": "a minimum", "lengths_Å": {"Hf100–O95": 1.99}, "bonded_neighbours_Å": {"O95": "Si72 1.62, Hf100 1.99", "Hf100": "O99 1.98, O95 1.99, O92 2.01, C104 2.48, C105 2.48, C103 2.50, C102 2.50, C101 2.51"}, "bader_charges_e": {"O95": -1.5, "Hf100": 2.56}, "gap_eV": {"r²SCAN+rVV10": 4.77, "HSE06-D3(BJ)": 5.65}, "band_edges_from_the_vacuum_eV": {"r²SCAN+rVV10": {"highest_filled": -6.7, "lowest_empty": -1.93}, "HSE06-D3(BJ)": {"highest_filled": -7.2, "lowest_empty": -1.55}}, "dipole_e_Å": -0.15}, {"state": "the leaving gas", "is": "a molecule of C₂H₇N", "lengths_Å": {"H96–N112": 1.01}, "bonded_neighbours_Å": {"H96": "N112 1.01", "N112": "H96 1.01, C113 1.45, C111 1.45"}, "bader_charges_e": {"H96": 0.34, "N112": -1.03}, "homo_lumo_gap_eV": {"r²SCAN+rVV10": 5.15, "HSE06-D3(BJ)": 5.6}}]}, "structures": {"about": "Positions in Å of the reacting groups and the atoms that hold them, with the vacuum along +z. The slab is periodic in its plane, so two bonded atoms may be printed a cell apart. The minima and saddles are r²SCAN+rVV10's.", "the path's start": "Si72 8.61 5.65 14.55; O95 9.23 4.15 14.54; H96 9.26 3.78 13.65; Hf100 11.84 3.18 16.53; C111 14.80 3.87 16.15; N112 13.79 2.83 16.18; C113 14.41 1.51 16.24; H114 14.34 4.86 16.11; H115 15.45 3.83 17.04; H116 15.45 3.75 15.27; H117 15.09 1.37 15.38; H118 15.01 1.38 17.15; H119 13.65 0.72 16.21", "the saddle": "Si72 8.97 5.56 14.27; O95 9.95 4.23 14.38; H96 11.18 4.06 14.47; Hf100 10.55 3.51 16.48; C111 13.47 4.45 15.81; N112 12.38 3.56 15.37; C113 13.10 2.31 15.03; H114 13.12 5.40 16.21; H115 14.03 3.95 16.61; H116 14.19 4.62 15.00; H117 14.06 2.55 14.56; H118 13.32 1.73 15.94; H119 12.55 1.68 14.35", "the path's end": "Si72 8.65 5.54 14.58; O95 9.39 4.14 14.93; H96 13.31 3.31 14.89; Hf100 10.91 3.53 16.20; C111 14.23 3.82 16.59; N112 13.26 2.99 15.85; C113 13.71 1.58 15.88; H114 13.94 4.87 16.52; H115 14.24 3.52 17.64; H116 15.24 3.69 16.18; H117 14.76 1.51 15.59; H118 13.58 1.18 16.88; H119 13.10 0.98 15.20"}, "notes_on_the_results": {"doubts": ["Another proposed path, which might be lower, came to nothing in DFT. What stays took another site.", "The step draws O92 and O95, which are to hold Hf100, from 4.7 to 3.2 Å apart. Its energies include any strain of that, and may be far lower at a closer pair."]}, "run_times": ["search for the lowest product with the learned potential PET-MAD and D3(BJ), 3 runs (119 to 139 atoms): 810 to 913 s each on 16 vCPUs (AMD EPYC).", "first guesses at the step's saddles with the learned potential PET-MAD and D3(BJ), 3 runs (119 to 139 atoms): 826 to 954 s each on 16 vCPUs (AMD EPYC).", "relaxations with a learned potential, and not DFT, 3 runs (109 to 129 atoms): 6 to 71 s each on one shared H100.", "checks of the proposed structures with the learned potential PET-MAD and D3(BJ), 4 runs (119 to 139 atoms): 84 to 409 s each on 8 vCPUs (AMD EPYC, Intel Xeon).", "r²SCAN+rVV10 relaxation in our DFT code, with the learned potential PET-MAD choosing the steps, 16 runs (101 to 129 atoms): 30 to 148 s each on 16 vCPUs (AMD EPYC, Intel Xeon).", "r²SCAN+rVV10 single point in our DFT code, with a search for lower electronic states, 19 runs (101 to 129 atoms): 40 to 138 s each on 16 vCPUs (AMD EPYC, Intel Xeon).", "r²SCAN+rVV10 relaxation of a molecule in our DFT code, with the learned potential PET-MAD choosing the steps (38 atoms): 103 s on 16 vCPUs (AMD EPYC).", "r²SCAN+rVV10 single point of a molecule in our DFT code, with a search for lower electronic states (38 atoms): 48 s on 16 vCPUs (AMD EPYC).", "search for the step's paths with the learned potential PET-MAD and D3(BJ) (119 atoms): 7,544 s on 16 vCPUs (AMD EPYC).", "searches for saddles and their ends with a learned potential, and not DFT, 3 runs (119 atoms): 27 to 784 s each on one shared H100.", "turning groups about their bonds, with no energies: 2 s on 4 vCPUs (AMD EPYC).", "r²SCAN+rVV10 search for saddles and their ends in our DFT code, with the learned potential PET-MAD choosing the steps (119 atoms): 3,748 s on 16 vCPUs (AMD EPYC).", "r²SCAN+rVV10 relaxation of a molecule in our DFT code, with the learned potential PET-MAD choosing the steps, 2 runs (10 atoms): 26 to 56 s each on 8 vCPUs (AMD EPYC, Intel Xeon).", "r²SCAN+rVV10 single point of a molecule in our DFT code, with a search for lower electronic states, 2 runs (10 atoms): 25 to 34 s each on 8 vCPUs (AMD EPYC).", "rev-vdW-DF2 single point of a molecule in our DFT code, with a search for lower electronic states (10 atoms): 20 s on 8 vCPUs (AMD EPYC).", "RPBE single point of a molecule in our DFT code, with a search for lower electronic states (10 atoms): 13 s on 8 vCPUs (AMD EPYC).", "HSE06-D3(BJ) single point of a molecule in our DFT code, with a search for lower electronic states (10 atoms): 24 s on 8 vCPUs (AMD EPYC).", "ωB97M-V single point of a molecule in our DFT code, with a search for lower electronic states (10 atoms): 57 s on 8 vCPUs (AMD EPYC).", "rev-vdW-DF2 single point in our DFT code, with a search for lower electronic states (119 atoms): 61 s on 16 vCPUs (AMD EPYC).", "RPBE single point in our DFT code, with a search for lower electronic states (119 atoms): 38 s on 16 vCPUs (AMD EPYC).", "HSE06-D3(BJ) single point in our DFT code, with a search for lower electronic states (119 atoms): 12 s on one H200.", "ωB97M-V single point in our DFT code, with a search for lower electronic states (119 atoms): 29 s on one H200.", "rev-vdW-DF2 single points on 3 structures in our DFT code, with a search for lower electronic states (119 atoms): 190 s on 16 vCPUs (Intel Xeon).", "RPBE single points on 3 structures in our DFT code, with a search for lower electronic states (119 atoms): 131 s on 16 vCPUs (AMD EPYC).", "HSE06-D3(BJ) single points on 3 structures in our DFT code, with a search for lower electronic states (119 atoms): 36 s on one H200.", "ωB97M-V single points on 3 structures in our DFT code, with a search for lower electronic states (119 atoms): 86 s on one H200.", "r²SCAN+rVV10 force constants by finite differences in our DFT code, 4 runs (109 to 119 atoms): 192 to 868 s each on 16 vCPUs (AMD EPYC).", "r²SCAN+rVV10 force constants by finite differences in our DFT code (10 atoms): 162 s on 8 vCPUs (AMD EPYC)."]}